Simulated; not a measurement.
{"formula": "BaHCl", "space_group": "P4/nmm", "property": "dielectric response", "method": {"name": "r²SCAN perturbation theory, at 0 K", "program": "dft", "known_error": "In our tests against measurements, in r²SCAN, electronic permittivities of main-group and closed-shell compounds were typically 4% too high (65 crystals), and static ones under 20 were 4% off (85, mostly measured at room temperature)."}, "notes": ["The indices and the reflectance, at normal incidence, hold well below the gap and above the vibrations, and the polarisability is by Clausius and Mossotti's relation. A single permittivity is a mean over directions, and the single index and the reflectance follow from the mean electronic permittivity. The principal indices are listed lowest first, and the birefringence is their spread.", "Tensors have x along a and y in the plane of a and b, and a Born tensor is that of the atom at its site's listed position, with a row for each direction of the field.", "The listed frequencies are harmonic, at Γ and transverse, with each degenerate set given once. Stability away from Γ wasn't calculated.", "The remaining notes are on the crystal's structure and ground state.", "The gap in r²SCAN is typically 20 to 30% too narrow, by our tests."], "values": {"static_permittivity": 8.57, "electronic_permittivity": 3.39, "ionic_permittivity": 5.18, "refractive_index": 1.84, "principal_refractive_indices": [1.833, 1.846, 1.846], "birefringence": 0.013, "reflectance_below_the_gap": 0.088, "electronic_polarisability_Å3_per_formula_unit": 7.42, "static_permittivity_tensor": [[8.5, 0, 0], [0, 8.5, 0], [0, 0, 8.73]], "electronic_permittivity_tensor": [[3.41, 0, 0], [0, 3.41, 0], [0, 0, 3.36]], "born_charges_e": [{"site": "Ba", "mean": 2.38, "tensor": [[2.4, 0, 0], [0, 2.4, 0], [0, 0, 2.32]]}, {"site": "H", "mean": -1.02, "tensor": [[-1.05, 0, 0], [0, -1.05, 0], [0, 0, -0.96]]}, {"site": "Cl", "mean": -1.36, "tensor": [[-1.35, 0, 0], [0, -1.35, 0], [0, 0, -1.36]]}], "infrared_active_frequencies_cm-1": [126, 128, 723, 895], "permittivity_that_each_adds": [2.4, 1.53, 0.99, 0.26], "other_optical_frequencies_cm-1": [78, 110, 143, 156, 772, 795], "highest_polar_longitudinal_frequency_cm-1": 996}, "structure": {"origin_choice": 2, "cell": {"a": 4.401, "c": 7.233}, "sites": [["Ba", "2c", 0.25, 0.25, 0.2075], ["H", "2a", 0.75, 0.25, 0], ["Cl", "2c", 0.25, 0.25, 0.654]], "relaxed_in": "r²SCAN", "starting_structure": "a measured one from the Crystallography Open Database"}, "ground_state": {"method": "r²SCAN", "program": "dft", "energy_above_hull_meV_per_atom": 0, "magnetic_order": "none"}, "notes_on_the_results": {"notes": ["Of the 5.18 that the ions add to the mean permittivity, 2.40 comes from the vibration at 126 cm⁻¹ (kinetic energy 80% Cl and 20% Ba), 1.53 from that at 128 cm⁻¹ (79% Cl and 21% Ba) and 0.99 from that at 723 cm⁻¹ (99% H). The polar vibrations' mean frequency, weighted by what each adds and taken over inverse squares, is 145 cm⁻¹.", "The lowest optical vibration's kinetic energy is 90% Ba, and the highest one's 99% H.", "The structure's symmetry forbids piezoelectricity."]}, "run_times": {"this_property": ["r²SCAN DFPT Γ-point phonons, permittivity and Born charges with their ground state (6 atoms, 64 k-points, further k-points of its own for the field's response): 22 s on 4 vCPUs (AMD EPYC)."]}}